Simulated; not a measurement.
{"formula": "AuZr6N4", "space_group": "Cmcm", "property": "orbital make-up of the electronic states", "method": {"name": "r²SCAN, with Löwdin's projections of the states", "program": "our DFT code", "known_error": "In our tests on 61 crystals, our DFT code and VASP agreed within 0.05 eV on a centre and 1 point on a share nine times in ten, but another choice of orbitals often changes a share by 10 to 60% of itself, and typically moves a centre by 0.1 eV, or by 0.3 for an early metal's d and 0.7 for a metal's p."}, "notes": ["Our DFT code projects the states on free atoms' orbitals, made orthogonal by Löwdin's method, and our own script averages over energy, so counts and shares are approximate.", "A shell's centre is the mean energy of the middle 80% of its filled states, over all its element's atoms, and its marks are the means around their 10% and 90% points. Its count includes its share of the bonds, so a formally empty shell has one too.", "What a shell has below the lowest energy that is counted, as in the 2s bands of N, O and F, is left out, so its count can be short.", "Energies are from the Fermi level, and states are counted down to −12 eV. A shell may have gaps between its marks, so its centre is a mean and needn't be a level. Weight in a distant band can pull a mark far out, and the centre too.", "Densities of states are of both spins, and are converged to about 5%, except beside narrow peaks and in dips. Those at the Fermi level are averaged over about 0.1 eV, so beside a steep edge they take in its tail.", "The rest of the states lies in shells that aren't named, such as most elements' outer s, or in no orbital, as between the atoms. Most metals' empty p shells aren't projected on, so their neighbours' counts and shares take in part of that weight.", "These states are calculated without spin–orbit coupling, which would split Au 5d."], "structure": {"cell": {"a": 3.331, "b": 11.124, "c": 17.317}, "sites": [["Au", "4c", 0, 0.1573, 0.25], ["Zr", "4a", 0, 0, 0], ["Zr", "4c", 0, 0.8552, 0.25], ["Zr", "8f", 0, 0.2777, 0.0785], ["Zr", "8f", 0, 0.4646, 0.6469], ["N", "8f", 0, 0.0951, 0.6204], ["N", "8f", 0, 0.3609, 0.5389]], "relaxed_in": "r²SCAN", "starting_structure": "a calculated one from the Alexandria database"}, "values": {"filled_shells": {"Au 5d": {"electrons_per_atom": 9.4, "centre_eV": -5.61, "lower_mark_eV": -6.2, "upper_mark_eV": -4.5}, "Zr 4d": {"electrons_per_atom": 2.7, "centre_eV": -3.16, "lower_mark_eV": -6.1, "upper_mark_eV": -0.5}, "N 2p": {"electrons_per_atom": 4.1, "centre_eV": -5.11, "lower_mark_eV": -6.4, "upper_mark_eV": -3.9}}, "states_at_the_fermi_level_per_eV_per_atom": 0.38, "mean_states_per_eV_per_atom_in_ranges_from_the_fermi_level": {"−1.5 to 0 eV": 0.43, "−0.3 to 0 eV": 0.39, "0 to 0.3 eV": 0.3, "0 to 1.5 eV": 0.45}, "shares_at_the_fermi_level_percent": {"Zr 4d": 77, "N 2p": 10, "Au 5d": 3, "the rest": 10}, "states_at_the_fermi_level_per_eV_per_atom_of_its_element": {"Au 5d": 0.13, "Zr 4d": 0.53, "N 2p": 0.1}}, "ground_state": {"method": "r²SCAN", "program": "our DFT code", "energy_above_hull_meV_per_atom": 32, "magnetic_order": "none"}, "notes_on_the_results": {"notes": ["Within 1.5 eV of the Fermi level the density of states, per eV and atom and averaged over about 0.1 eV, is highest (0.61) at −1.45 eV. It stays above half of that from −1.98 to +0.13 eV, which reaches beyond those 1.5 eV. Within 1.5 eV of the Fermi level it is lowest (0.29) at +0.20 eV."]}, "run_times": {"this_property": ["Our DFT code, r²SCAN single point with density of states (22 atoms, 363 k-points, 1,764-point k-mesh for the density of states): 64 s on 16 vCPUs (AMD EPYC)."]}}